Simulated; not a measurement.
{"formula": "PbYSbI2", "space_group": "P3m1", "property": "spin–orbit splittings at the band edges", "method": {"name": "r²SCAN with spin–orbit coupling", "program": "dft", "known_error": "In our tests on 11 semiconductors with no atom heavier than tellurium, r²SCAN's split-off energies were typically 5% under the measured ones (in Carrier and Wei, arXiv:cond-mat/0403409), while its gaps are usually too narrow, and its spin splittings have had only one test against measurement (Sakano et al., arXiv:1205.3005)."}, "notes": ["The bands, and so the gap, were made self-consistent with spin–orbit coupling, with no atom moved.", "Coordinates of k are in the reciprocal axes of the conventional cell.", "The remaining notes are on the crystal's structure and ground state.", "Without spin–orbit coupling, the gap in r²SCAN+rVV10 of a compound of Pb, Bi or Po can be far wider than the real one, as it is in PbTe and Bi₂Te₃.", "With spin–orbit coupling a gap in r²SCAN+rVV10 is usually too narrow, so it needn't be nearer the real one than the gap without."], "caution": "Some of these results are doubtful; see the notes after them.", "structure": {"cell": {"a": 4.42, "c": 10.829}, "sites": [["Pb", "1a", 0, 0, 0], ["Y", "1b", "1/3", "2/3", 0.3311], ["Sb", "1c", "2/3", "1/3", 0.1788], ["I", "1a", 0, 0, 0.5054], ["I", "1b", "1/3", "2/3", 0.8127]], "relaxed_in": "r²SCAN+rVV10", "starting_structure": "a calculated one from the Open Quantum Materials Database"}, "values": {"r²SCAN_gap_without_the_coupling_eV": 1.31, "r²SCAN_gap_with_the_coupling_eV": 1.14, "valence_top_at": "near k = (0.01, 0.01, 0.5)", "conduction_bottom_at": "L", "valence_spin_splitting_meV": 35, "valence_spin_splitting_coefficient_α_eV_Å": 0.62, "conduction_spin_splitting_meV": 0, "conduction_spin_splitting_coefficient_α_eV_Å": 0.15}, "ground_state": {"method": "r²SCAN+rVV10", "program": "dft", "energy_above_hull_meV_per_atom": 72, "magnetic_order": "none"}, "notes_on_the_results": {"notes": ["Without the coupling, the valence edge at A has three levels within 318 meV. With it, the second pair of levels there lies 259 meV lower than the first, and the third 832 meV lower. The closest fit to one threefold level has a split-off energy of 660 meV. That doesn't count as a value, since levels so far apart may be unrelated, and fit by chance.", "Without the coupling, the conduction edge isn't a threefold level that lies clear of the other bands, so it gets no split-off energy.", "Spins at the valence edge: the band's two branches lie 35 meV apart. The edge lies 0.030 Å⁻¹ from A, where time reversal makes them meet, and 7.5 meV higher than the band there. Near A they part by 2αk, with a linear coefficient α of 0.62 eV Å across [0 0 1] and next to nothing along it. The spins circle round the point at right angles to k, in Rashba's pattern. Their component along any one axis makes up at most 50% of their squared length, with each direction of k weighted by its splitting squared. Rashba's pattern makes up 100% of the spins' squared length, with the same weights.", "Spins at the conduction edge: the band's two branches lie within 1 meV of each other. Near L they part by 2αk, with a linear coefficient α of 0.15 eV Å along [0 1 0], 0.05 roughly along [3 1 1], and next to nothing at right angles to both. The spins mix Rashba's pattern with Dresselhaus's. Their component along any one axis makes up at most 89% of their squared length, with each direction of k weighted by its splitting squared. The points that are equivalent to it, or nearly, have other axes, and over them all the share is 58%. Rashba's pattern makes up 77% of the spins' squared length, with the same weights."]}, "run_times": {"this_property": ["r²SCAN single point, 2 runs (5 atoms): 9 s (75 k-points) and 15 s (243 k-points) on 4 vCPUs (Intel Xeon).", "r²SCAN single point with band energies, 2 runs (5 atoms, 75 k-points): 11 s (bands at 12 k-points) and 18 s (bands at 59 k-points) on 4 vCPUs (Intel Xeon).", "r²SCAN+SOC single point with band energies (5 atoms, 75 k-points, with a search for the band edges over many further k-points): 12 s on 16 vCPUs (Intel Xeon).", "Together these used 6.7 vCPU-minutes."]}}